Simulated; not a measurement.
{"formula": "LiMgIrH6", "space_group": "P-43m", "property": "effective masses", "method": {"name": "r²SCAN without spin–orbit coupling or phonons, as the bare bands' conductivity masses, averaged over each edge's carriers at 300 K", "program": "The DFT code and BoltzTraP2 26.3.1", "known_error": "We have no test on the edges of a gap that may lie between d levels, whose masses depend strongly on the functional."}, "notes": ["The distance to the next band is the least at one k-point, among the states within 0.1 eV of the edge.", "Spin–orbit coupling on its heavy atoms can change the masses markedly.", "Coordinates of k are in the reciprocal axes of the conventional cell.", "The remaining notes are on the crystal's structure and ground state.", "The gap in r²SCAN is typically 20 to 30% too narrow, by our tests."], "structure": {"cell": {"a": 6.641}, "sites": [["Li", "1a", 0, 0, 0], ["Li", "3d", 0.5, 0, 0], ["Mg", "1b", 0.5, 0.5, 0.5], ["Mg", "3c", 0, 0.5, 0.5], ["Ir", "4e", 0.2578, 0.2578, 0.2578], ["H", "12i", 0.2495, 0.2495, 0.506], ["H", "12i", 0.2516, 0.2516, 0.0095]], "relaxed_in": "r²SCAN", "starting_structure": "a calculated one from the Materials Project"}, "values": {"electron_mass_mₑ": 0.52, "electron_density_of_states_mass_mₑ": 1.2, "effective_density_of_conduction_states_at_300_K_per_cm3": 3.4e+19, "conduction_bottom_at": "Γ", "distance_to_the_next_conduction_band_eV": 0.0, "hole_mass_mₑ": 1.6, "hole_density_of_states_mass_mₑ": 7.4, "effective_density_of_valence_states_at_300_K_per_cm3": 5e+20, "valence_top_at": "near k = (0.38, 0.38, 0)", "distance_to_the_next_valence_band_eV": 0.0}, "ground_state": {"method": "r²SCAN", "program": "dft", "energy_above_hull_meV_per_atom": 0, "magnetic_order": "none"}, "notes_on_the_results": {"notes": ["Three bands meet at the conduction bottom, to within 5 meV."]}, "run_times": {"this_property": ["r²SCAN single point with band energies, 6 runs (36 atoms, 32 k-points): from 7 s (bands at 19 k-points) to 43 s (bands at 320 k-points) on 16 vCPUs (AMD EPYC), summing to 2.1 min.", "r²SCAN single point with band energies (36 atoms, 32 k-points, bands at 1 k-point): 9 s on 4 vCPUs (AMD EPYC).", "BoltzTraP2, band interpolation and Boltzmann transport (36 atoms, 11 bands, 486 irreducible k-points): 12 s on 4 vCPUs (Intel Xeon).", "Together these used 36 vCPU-minutes."]}}